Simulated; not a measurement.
{"formula": "RbEuBeF6", "space_group": "P2_1/m", "property": "band gap", "method": {"name": "HSE06, without phonons or spin–orbit coupling", "program": "dft", "known_error": "We have no test on trivalent europium, whose empty 4f level may set the gap, and in our tests on three chalcogenides of divalent europium, whose gaps start from 4f levels, HSE06 was 1 to 1.5 eV narrower than the measured gap."}, "notes": ["HSE06 with spin–orbit coupling isn't set up here for magnets.", "Spin–orbit coupling, which is left out, splits a partly filled f shell, and may change this gap markedly.", "Coordinates of k are in the reciprocal axes of the conventional cell.", "The remaining notes are on the crystal's structure and ground state.", "r²SCAN puts Eu's filled 4f levels too high, which narrows the gap of a compound of divalent Eu or closes it, and its volume can be 5% too small. It also binds trivalent Eu too weakly, by about 0.6 eV for each Eu atom beyond its usual error, in our test against measurement.", "r²SCAN can choose the wrong magnetic order, or give one to a crystal that really has none."], "caution": "The crystal's structure or ground state is in some doubt; see the notes after the results.", "structure": {"cell": {"a": 6.481, "b": 5.94, "c": 7.253, "beta": 113.29}, "sites": [["Rb", "2e", 0.0807, 0.25, 0.218], ["Eu", "2e", 0.3898, 0.25, 0.8191], ["Be", "2e", 0.7683, 0.25, 0.5349], ["F", "2e", 0.5644, 0.25, 0.5926], ["F", "2e", 0.9883, 0.25, 0.7286], ["F", "4f", 0.2351, 0.5395, 0.593], ["F", "4f", 0.3185, 0.5021, 0.0306]], "relaxed_in": "r²SCAN", "starting_structure": "a guess, made by putting other elements into another crystal's structure, and relaxing or resizing it with learned potentials"}, "values": {"band_gap_eV": 5.4, "gap_type": "direct", "valence_top_at": "zone-boundary point k = (0, 0.5, 0.5)", "conduction_bottom_at": "zone-boundary point k = (0, 0.5, 0.5)", "least_direct_gap_eV": 5.4, "band_gap_with_spin_orbit_eV": null}, "ground_state": {"method": "r²SCAN", "program": "dft", "energy_above_hull_meV_per_atom": 0, "band_gap_eV": 1.02, "magnetic_order": "antiferromagnetic", "kind_of_order_is_decided_in_this_method": false}, "notes_on_the_results": {"notes": ["The conduction bands are as low at the zone-boundary point k = (0.5, 0.5, 0), to within 0.01 eV.", "The remaining notes are on the crystal's structure and ground state.", "Its Eu has a moment of about 6 μB, which marks it as trivalent, or nearly so. The real trivalent ion has no moment in its ground state, since its orbital moment, which is left out here, cancels its spin. r²SCAN also puts its one empty majority-spin 4f level at or just above the Fermi level, which closes any real gap or makes it far too narrow.", "The magnetic order is undecided, since the lowest states are too close to rank with confidence.", "The gap depends on the order: in r²SCAN and on the same k-points, another state, with a net moment of 6.0 μB per formula unit, has a gap that is 0.06 eV narrower."]}, "run_times": {"this_property": ["HSE06 single point with band energies (18 atoms, 30 k-points, bands at 7 k-points, spin-polarised): 61 s on 16 vCPUs (Intel Xeon)."]}}